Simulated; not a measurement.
{"formula": "Cs2TiF6", "space_group": "P-3m1", "property": "refractive index and optical absorption", "method": {"name": "r²SCAN by independent particles, moved to HSE06's gap, without excitons, local fields, phonons or spin–orbit coupling", "program": "dft", "known_error": "In our tests on 54 crystals with direct gaps over 1.2 eV, it missed the refractive index measured below the gap by 3% on average, while Abbe numbers were about a quarter too high, and absorption near the edge was often only half the measured."}, "notes": ["The onsets share the error of HSE06's gap. We have no test on such crystals, and in our tests on other compounds of early transition metals HSE06 was usually wider than the measured gap, mostly an edge of absorption, by 0.4 to 1.0 eV.", "The remaining notes are on the crystal's structure and ground state.", "The gap of a halide in r²SCAN is typically 25 to 35% too narrow, by our tests."], "caution": "The crystal's structure or ground state is in some doubt; see the notes after the results.", "values": {"refractive_index_at_long_wavelengths": 1.55, "electronic_permittivity": 2.41, "refractive_index_at_589_nm": 1.56, "refractive_index_at_589_nm_by_polarisation": {"across c": 1.57, "along c": 1.55}, "birefringence_at_long_wavelengths": 0.016, "birefringence_at_589_nm": 0.017, "abbe_number": 62, "onset_of_direct_absorption_at_1_per_μm_eV": 7.23, "onset_above_band_gap_eV": 0.02, "onset_of_direct_absorption_at_10_per_μm_eV": 7.43, "direct_absorption_at_589_nm_per_μm": 0, "efficiency_of_an_ideal_solar_cell_0.5_μm_thick_by_direct_absorption_percent": 0.0}, "structure": {"cell": {"a": 6.206, "c": 4.979}, "sites": [["Cs", "2d", "1/3", "2/3", 0.3003], ["Ti", "1a", 0, 0, 0], ["F", "6i", 0.1447, 0.8553, 0.7885]], "relaxed_in": "r²SCAN", "starting_structure": "a measured one from the Crystallography Open Database"}, "ground_state": {"method": "r²SCAN", "program": "dft", "energy_above_hull_meV_per_atom": 0, "magnetic_order": "none"}, "notes_on_the_results": {"notes": ["Every transition is moved up by 1.66 eV, which makes the least direct gap 7.21 eV, as in HSE06. That is also its band gap.", "The transition across r²SCAN's least direct gap, at Γ, is forbidden or nearly so: its Kane energy 2|p|²/m is under 0.01 eV. The first transition at that point whose mean Kane energy is 1 eV or more lies 0.68 eV higher.", "The polarisations' onsets lie close together: their spread, from where one reaches 1 per μm to where all do, is 0.02 eV.", "Up to 14 eV, the mean ε₂, smoothed, has 5 peaks, of which the lowest in energy and the most prominent are 4.7 at 7.8 eV, 1.0 at 8.6 eV, 4.1 at 10.3 eV and 4.4 at 11.2 eV.", "The remaining notes are on the crystal's structure and ground state.", "Learned potentials relaxed some other structures of this formula and put them higher, and DFT didn't calculate them, so one may still be lower."]}, "run_times": {"this_property": ["HSE06 single point with band energies (9 atoms, 36 k-points, bands at 3 k-points): 10 s on 16 vCPUs (AMD EPYC).", "r²SCAN single point with independent-particle optics, 2 runs (9 atoms, 150 k-points): 9 s (1 k-point for the optics, 28 empty bands) and 1.9 min (41 empty bands) on 4 vCPUs (AMD EPYC).", "Together these used 11 vCPU-minutes."]}}